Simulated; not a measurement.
{"formula": "TlUO3", "space_group": "Pm-3m", "property": "band gap", "method": {"name": "HSE06, without phonons or spin–orbit coupling", "program": "dft", "known_error": "We have no test on such magnets, and in our tests on four magnetic dioxides of actinides HSE06 missed the measured gap by 0.3 eV on average."}, "notes": ["Whether the gap is direct is judged in the zone of the magnetic cell, which is twice as large as the crystal's primitive cell and folds its bands.", "Spin–orbit coupling, which is left out, may narrow this gap.", "In our tests on 202 insulators with thallium, it took 0.15 eV off the gap in the median, and up to 1.0.", "The remaining notes are on the crystal's structure and ground state.", "The ground state's moments on uranium are the spins alone, without the orbital moments that spin–orbit coupling brings. The real moments on uranium, and their order, may be quite different, or they may vanish.", "r²SCAN+U can choose the wrong magnetic order, or give one to a crystal that really has none."], "values": {"band_gap_eV": 3.58, "gap_type": "indirect", "least_direct_gap_eV": 3.64, "band_gap_with_spin_orbit_eV": null, "sizes_of_the_largest_moments_within_atomic_spheres_μB": {"U": 0.91}}, "structure": {"cell": {"a": 4.334}, "sites": [["Tl", "1a", 0, 0, 0], ["U", "1b", 0.5, 0.5, 0.5], ["O", "3c", 0, 0.5, 0.5]], "relaxed_in": "r²SCAN+U (U = 1 eV on uranium)", "starting_structure": "a calculated one from the Materials Project"}, "ground_state": {"method": "r²SCAN+U", "program": "dft", "energy_above_hull_meV_per_atom": 0, "band_gap_eV": 2.33, "band_gap_with_spin_orbit_eV": 1.87, "magnetic_order": "antiferromagnetic"}, "notes_on_the_results": {"notes": ["HSE06 with spin–orbit coupling isn't set up here for magnets. The change that the coupling makes in r²SCAN+U would leave a gap of 3.12 eV, but what it does to this partly filled shell there needn't hold in HSE06."]}, "run_times": {"this_property": ["HSE06 single point, 2 runs (10 atoms, 4×4×4 k-mesh, spin-polarised): 22 to 29 s each on 16 vCPUs (AMD EPYC).", "PBEsol+U single point, 2 runs (10 atoms, 16 k-points, spin-polarised): 4 s each on 4 vCPUs (Intel Xeon).", "PBEsol+U search for the lowest filling of the orbitals (10 atoms, 16 k-points, spin-polarised, light settings): 3 s on 4 vCPUs (Intel Xeon).", "Together these used 14 vCPU-minutes."]}}